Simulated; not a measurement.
{"formula": "FeRuAl2", "space_group": "P4/mmm", "property": "Bader charges", "method": {"name": "r²SCAN, with Bader's analysis of the density", "program": "our DFT code", "known_error": "In our tests on over 100 crystals, our DFT code's and VASP's mean charges of an element differed by 0.01 e in the median, and by about 0.3 e at most, in perchlorates, where our DFT code's match a calculation with all the electrons."}, "notes": ["A Bader charge is not an oxidation state: in a salt it's usually smaller, and in an alloy it also counts how the atoms share the space.", "Our own script averages the atoms' charges, and gives any maximum of the density on a bond between two like atoms of a non-metal or metalloid to those atoms.", "Electrons between the atoms, as in an electride, count as an atom's unless the density has a maximum there.", "The remaining notes are on the crystal's structure and ground state.", "r²SCAN puts the magnetic metals Cr, Fe and Co too low in energy beside many of their compounds, so one that has been made can seem unstable, most of all where that element is among its competing phases.", "r²SCAN can give a metal moments that are too large, or that the real one lacks, and can choose the wrong order."], "caution": "The crystal's structure or ground state is in some doubt; see the notes after the results.", "structure": {"cell": {"a": 4.193, "c": 2.931}, "sites": [["Fe", "1a", 0, 0, 0], ["Ru", "1c", 0.5, 0.5, 0], ["Al", "2e", 0, 0.5, 0.5]], "relaxed_in": "r²SCAN", "starting_structure": "a calculated one from the Alexandria database"}, "values": {"mean_charges_e": {"Fe": -1.09, "Ru": -2.62, "Al": 1.86}, "mean_basin_volumes_Å3": {"Fe": 16.4, "Ru": 23.4, "Al": 5.8}}, "ground_state": {"method": "r²SCAN", "program": "our DFT code", "energy_above_hull_meV_per_atom": 109, "magnetic_order": "antiferromagnetic"}, "notes_on_the_results": {"notes": ["The remaining notes are on the crystal's structure and ground state.", "In its magnetic order, a distortion strains the crystal by up to 0.3%, which is averaged out in the structure that is given."]}, "run_times": {"this_property": ["Our DFT code, r²SCAN single point with Bader charges (8 atoms, 840 k-points, spin-polarised): 20 s on 16 vCPUs (AMD EPYC)."]}}